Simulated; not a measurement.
{"formula": "MgCoF4", "space_group": "I4_1md", "property": "spontaneous polarisation and its reversal", "method": {"name": "r²SCAN+U (U = 2.3 eV on Co), with a search for a non-polar structure from which the Berry phase could be followed, at 0 K", "program": "The DFT code, with our own scripts for that search", "known_error": "The error of these figures isn't known, since our tests against measurement counted no such run."}, "notes": ["References were sought only in the crystal's primitive cell. An antipolar order that needs a larger cell wasn't tried, and could lie far lower, even below the crystal.", "The remaining notes are on the crystal's structure and ground state.", "In our tests on five chlorides and bromides, the gap in r²SCAN with a U was up to 1.5 eV too narrow. We have tested no fluoride, whose gap may be several eV too narrow.", "r²SCAN+U can choose the wrong magnetic order, or give one to a crystal that really has none."], "caution": "Some of these results are doubtful; see the notes after them.", "structure": {"cell": {"a": 6.591, "c": 6.232}, "sites": [["Mg", "4a", 0, 0, 0], ["Co", "4a", 0, 0, 0.4971], ["F", "8b", 0, 0.1953, 0.7554], ["F", "8b", 0, 0.1979, 0.2411]], "relaxed_in": "r²SCAN+U (U = 2.3 eV on Co)", "starting_structure": "a calculated one from the Alexandria database"}, "values": {"spontaneous_polarisation_μC_per_cm2": null, "switching_barrier_upper_bound_meV_per_atom": null, "polar_well_depth_upper_bound_meV_per_atom": null, "ideal_switching_field_upper_bound_MV_per_cm": null}, "ground_state": {"method": "r²SCAN+U", "program": "dft", "energy_above_hull_meV_per_atom": 2, "magnetic_order": "antiferromagnetic"}, "notes_on_the_results": {"notes": ["Those differ slightly, which adds to the error of any difference between the runs, and can by itself fail a check.", "No polarisation or barrier is given. The reference is a non-polar structure halfway to the reversed crystal, but its band edges couldn't be found. Each atom is taken straight to a nearby place of its kind in the reversed copy, so routes on which a group turns far, and most on which layers slide, aren't tried.", "Relaxed with its symmetry held, the reference has space group I4_1/amd, and came out 208 meV per atom above the crystal.", "With its own axes and origin (choice 2), it has a = 6.399 Å and c = 7.081 Å, with Mg at 4a (0, 0.75, 0.125), Co at 4b (0, 0.25, 0.375) and F at 16h (0, 0.0521, 0.1712).", "This reference did relax, but we give no depth for the polar well where a calculation on its route failed or is in doubt.", "With a U this crystal's electrons have several states, which weren't searched again in the reference. That could therefore lie lower, so its energy, the well's depth and the field aren't given as values. Where a reference slides back into the crystal, it is relaxed again from a symmetric filling of the orbitals, which can leave it tens of meV per atom too high."]}, "run_times": {"this_property": ["r²SCAN+U relaxation, 5 runs (12 atoms, spin-polarised): from 13 s (4×4×4 k-mesh, 2 steps) to 37 s (75 k-points, 8 steps) on 4 vCPUs, summing to 2.1 min.", "r²SCAN+U relaxation (12 atoms, 245 k-points, spin-polarised, 8 steps): 26 s on 16 vCPUs (Intel Xeon).", "r²SCAN+U single point, 3 runs (12 atoms, 256 k-points, spin-polarised): 19 to 59 s each on 4 vCPUs (AMD EPYC), summing to 99 s.", "r²SCAN+U relaxation, 4 runs (12 atoms, spin-polarised): from 2.6 min (75 k-points, 10 steps) to 5.9 min (4×4×4 k-mesh, 27 steps) on 4 vCPUs, summing to 15 min.", "r²SCAN+U relaxation (12 atoms, 6×6×6 k-mesh, spin-polarised, 8 steps): 70 s on 16 vCPUs (Intel Xeon).", "r²SCAN+U single point with band energies, 4 runs (12 atoms, 256 k-points, bands at 92 k-points, spin-polarised): 21 to 65 s each on 16 vCPUs, summing to 2.8 min.", "Together these used 2.4 vCPU-hours."]}}